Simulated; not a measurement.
{"formula": "Y2Cu2Ag", "space_group": "Cmmm", "property": "electric field gradients and quadrupole couplings", "method": {"name": "r²SCAN", "program": "dft", "known_error": "In our tests on 74 crystals, 83 quadrupole couplings of various elements lay typically 10% from the measured ones, and within 25% four times in five, though small ones can be far off."}, "notes": ["The gradients are for atoms at rest. Vzz is the tensor's principal value of largest size. A coupling is the size of eQVzz/h, for the isotope's tabulated quadrupole moment Q (Stone, IAEA, INDC(NDS)-0833, 2021)."], "caution": "Some of these results are doubtful; see the notes after them.", "values": {"sites": {"Y": {"Vzz_1e21_V_per_m2": 1.21, "asymmetry": 0.28}, "Cu": {"Vzz_1e21_V_per_m2": 5.6, "asymmetry": 0.47, "Vzz_axis": "along c", "isotope": "63Cu", "quadrupole_coupling_size_MHz": 29.8, "highest_NQR_line_MHz": 15.4}, "Ag": {"Vzz_1e21_V_per_m2": -9.42, "asymmetry": 0.41}}}, "structure": {"cell": {"a": 4, "b": 14.072, "c": 3.617}, "sites": [["Y", "4i", 0, 0.1269, 0], ["Cu", "4j", 0, 0.2989, 0.5], ["Ag", "2c", 0.5, 0, 0.5]], "relaxed_in": "r²SCAN", "starting_structure": "a calculated one from the Alexandria database"}, "ground_state": {"method": "r²SCAN", "program": "dft", "energy_above_hull_meV_per_atom": 7, "magnetic_order": "none"}, "notes_on_the_results": {"notes": ["By Löwdin's projections, Cu's d orbitals hold 9.71 electrons, and dxy + dx²−y² − (dxz + dyz)/2 − dz² is 0.00, with z along the axis of Vzz. These counts move charge from anions to cations, so they compare only between sites with like neighbours, and to about 0.03 electron. A positive imbalance makes Vzz more positive, but uneven p orbitals, which aren't counted, often outweigh it.", "At Y and Ag, a coarser mesh of k-points may change the gradient by up to a quarter, or by 0.04 × 10²¹ V/m² where it is small."]}, "run_times": {"this_property": ["r²SCAN single point with electric field gradients (5 atoms, 3,822 k-points): 17 s on 16 vCPUs (AMD EPYC).", "r²SCAN single point with electric field gradients (5 atoms, 1,872 k-points): 40 s on 4 vCPUs (AMD EPYC).", "r²SCAN single point (5 atoms, 880 k-points): 22 s on 4 vCPUs (AMD EPYC).", "Together these used 8.7 vCPU-minutes."]}}